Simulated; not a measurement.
{"formula": "Rh2PdSn", "space_group": "Fm-3m", "property": "relaxed structure and formation energy", "method": {"name": "r²SCAN", "program": "dft", "known_error": "On alloys and other crystals with few anions or none in our tests, it missed measured formation enthalpies by 0.05 eV per atom and volumes by 1.5% on average. Its competing phases and elements may have used any of our builds. Put on one zero, their energies agreed within 0.13 meV per atom in nine of ten, but about one magnetic run in fifty ended in another state."}, "notes": ["A learned potential took the relaxation's first steps, and DFT finished it. No distortion of lower symmetry was looked for, except any that an order of spins or orbitals brings, so the crystal may be unstable against one.", "The values with spin–orbit coupling rest on a further run, with no atom moved and the spins started along c. All the others leave it out.", "The hull is built from a list of measured and predicted phases of these elements, in the same method. Most of those were relaxed by a learned potential and then loosely by DFT, which in a few left the potential's cell as it was.", "In our tests the cohesive energies of 22 transition metals missed by 0.4 eV per atom on average, and a compound carries its elements' errors in proportion.", "The states at the Fermi level are averaged over about 0.1 eV.", "The formation energy is relative to fcc Rh, fcc Pd (ferromagnetic in r²SCAN, unlike the real metal; the moments lower that metal by about 10 meV per Pd atom) and grey Sn.", "Our list of phases has no other structure of this formula, so none was compared.", "r²SCAN puts grey tin, the reference for Sn, about 0.1 eV per atom too far below white tin, the metal (against the real difference in Mehl et al., arXiv:2010.07168). So a metal's formation energy can be about 0.1 eV too high for each Sn atom, as our fit to measured intermetallics also finds, with a wide scatter. That changes its energy above the hull only where elemental Sn is a competing phase.", "The magnetic orders were compared without spin–orbit coupling, which is strong on Rh, and can change which is lowest."], "caution": "Some of these results are doubtful; see the notes after them.", "structure": {"cell": {"a": 6.281}, "sites": [["Rh", "8c", 0.25, 0.25, 0.25], ["Pd", "4a", 0, 0, 0], ["Sn", "4b", 0.5, 0.5, 0.5]], "relaxed_in": "r²SCAN", "before_relaxation": {"source": "a calculated one from the Alexandria database", "space_group": "Fm-3m", "cell": {"a": 6.341}, "sites": [["Rh", "8c", 0.25, 0.25, 0.25], ["Pd", "4a", 0, 0, 0], ["Sn", "4b", 0.5, 0.5, 0.5]]}}, "values": {"formation_energy_eV_per_atom": -0.27, "energy_above_hull_meV_per_atom": 89, "cohesive_energy_eV_per_atom": 4.83, "band_gap_eV": 0.0, "states_at_fermi_level_per_eV_per_atom": 1.21, "unenhanced_sommerfeld_coefficient_mJ_per_K2_per_mol_of_atoms": 2.86, "density_g_per_cm3": 11.55, "volume_Å3_per_atom": 15.49, "magnetic_order": "ferromagnetic", "kind_of_order_is_decided_in_this_method": true, "net_moment_μB_per_formula_unit": 0.72, "formation_energy_with_spin_orbit_eV_per_atom": -0.268, "band_gap_with_spin_orbit_eV": 0.0, "states_at_fermi_level_with_spin_orbit_per_eV_per_atom": 1.22, "dimensions_of_bonding": 3, "is_polar": false, "nearest_neighbours_Å": {"Rh–Pd": 2.72, "Rh–Sn": 2.72}, "neighbours": {"Rh": "4 Pd at 2.72 Å, 4 Sn at 2.72 Å and 6 Rh at 3.14 Å", "Pd": "8 Rh at 2.72 Å and 6 Sn at 3.14 Å", "Sn": "8 Rh at 2.72 Å and 6 Pd at 3.14 Å"}, "lowest_mixture_of_other_formulas": [{"formula": "Rh3Sn", "space_group": "I4/mmm", "share_of_atoms": 0.667, "formation_energy_eV_per_atom": -0.289, "structure_is_from": "our own calculations"}, {"formula": "Pd3Sn", "space_group": "Pm-3m", "share_of_atoms": 0.333, "formation_energy_eV_per_atom": -0.5, "structure_is_from": "the Materials Project"}], "energy_above_that_mixture_meV_per_atom": 89}, "notes_on_the_results": {"notes": ["DFT often gives a metal weak moments that the real one lacks, so this one's may not be real."]}, "run_times": {"relaxation_and_ground_state": ["The learned potential PET-MAD, first guess at the structure, which DFT may not use (4 atoms): 10 s on 4 vCPUs (AMD EPYC).", "r²SCAN single point, 10 runs: from 5 s (4 atoms, 9×9×9 k-mesh, light settings) to 37 s (8 atoms, 512 k-points, spin-polarised, light settings) on 4 vCPUs (Intel Xeon), summing to 2.2 min.", "r²SCAN relaxation, 2 runs (4 atoms): 20 s (9×9×9 k-mesh, spin-polarised, 4 steps) and 22 s (15×15×15 k-mesh, 5 steps) on 4 vCPUs (Intel Xeon).", "r²SCAN relaxation (4 atoms, 15×15×15 k-mesh, spin-polarised, 2 steps): 11 s on 16 vCPUs (Intel Xeon).", "r²SCAN single point with band energies (4 atoms, 15×15×15 k-mesh, bands at 132 k-points, spin-polarised): 31 s on 4 vCPUs (Intel Xeon).", "r²SCAN single point with density of states (4 atoms, 13×13×13 k-mesh, spin-polarised): 15 s on 4 vCPUs (Intel Xeon).", "r²SCAN+SOC single point with density of states (4 atoms, 13×13×13 k-mesh): 22 s on 16 vCPUs (Intel Xeon).", "Together these used 24 vCPU-minutes."]}}